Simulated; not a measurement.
{"material": "rock-salt CaO with 2 Zn for Ca in 16 formula units, with its cations in a quasi-random order, stress-free", "wanted": "its permittivity, soft modes and gap, as a capacitor's dielectric", "series": ["rock-salt MO with 2 Zn for M in 16 formula units, with its cations in a quasi-random order, stress-free: M changes", "rock-salt CaO with 2 M for Ca in 16 formula units, with its cations in a quasi-random order, stress-free: M changes", "rock-salt CaO with n times 1 Zn for Ca, with its cations in a quasi-random order, stress-free: the share changes"], "method": "Plane-wave PAW DFT in VASP 6.6.1 (a patched build, r10), at 0 K and without spin, in a neutral periodic cell, Ca₁₄Zn₂O₁₆. It has a cutoff of 600 eV, mostly the GW potentials, a correction for Pulay stress, and 16 k-points, moved a quarter of a step off Γ. Its cations' order is the one in that cell whose pair correlations are nearest to a random alloy's. The learned potential PET-MAD searched for distortions from 34 shaken starts, and PBEsol relaxed its lowest minimum. Each functional relaxed the atoms and the lattice itself, and went on downhill wherever a vibration at Γ was unstable, alone or with a strain, whose stiffness was taken from the learned potential. So only distortions with this cell's period were tried. Force constants are by central differences: along all 93 directions in PBEsol, and along the soft and polar ones (16 in r²SCAN+rVV10 and 10 in the LDA) in the others, with PBEsol's between the rest. Optical permittivities and Born charges are by perturbation theory, which VASP doesn't have for meta-GGAs. So each permittivity that is labelled r²SCAN+rVV10 has that functional's structure and forces, but PBEsol's optical part and Born charges on that structure. For fields of 1 MV/cm, the atoms are relaxed at fixed strain under the field's forces on their zero-field Born charges, with the symmetry that the field leaves. Gaps are on a finer mesh through Γ. A hybrid's is for the r²SCAN+rVV10 structure, as PBEsol's gap there plus the hybrid's change from it on a coarse mesh. The dielectric-dependent hybrid is PBE0 with its share of exact exchange set to 1 over PBEsol's mean optical permittivity there. In r²SCAN+rVV10 the force on an atom of Zn has a numerical ripple as it crosses the real-space grid. That was measured by sliding the whole crystal rigidly, at one k-point, and taken off the force constants, though some of it remains in the structure and in the values in a field. ", "definitions": "Permittivities are relative and at fixed strain, for one domain with classical ions at 0 K, and have no part from moving walls, hopping defects or carriers. a, b and c are the conventional axes of the ideal rock-salt structure, as this cell deforms them. Where it shears them, values along a, b and c are along the three perpendicular directions that lie nearest to them. A mean is a third of the trace. A numerical range is for every force constant being 0.1 eV/Å² stiffer or softer, and a permittivity is given as over a value where a direction that carries a dipole is too flat to resolve. The permittivity between two fields is the change in electric displacement over the change in field, each applied to the relaxed cell. An axis's soft mode is the lowest transverse vibration that gives at least a tenth of the ions' permittivity along it, or else the one that gives most. Where several give about a tenth, a slight change in the forces can change which that is. A negative frequency is an imaginary one. A polar distortion is one that allows a polarisation which the ions on their ideal sites wouldn't, and may be only a dopant's off-centring. Shifts are from the nearest ideal sites, less the anions' mean shift. Their polarisation has no part from the electrons, and includes that of the atoms that move around a dopant or vacancy, which isn't ferroelectricity. Space groups hold within 0.012 Å, and coordinations are Hoppe's effective ones. A cell's framework is the bonds of the cations on Ca's sites, up to 1.3 times each one's mean length. The cell counts as its phase while it keeps most of the ideal framework's bonds, gains few others, and keeps roughly its shape, so it may be tilted, distorted, or rebuilt around a dopant.", "known_errors": ["Against measurements, where the first method is judged by marks that were set beforehand. In these checks alone, a cell with any polar distortion counts as having a 1/ε of 0, since none of the measured crystals is ferroelectric.", "1/ε of rock-salt oxides at room temperature, in r²SCAN+rVV10, PBEsol and the LDA: 4 values are off by a mean 20%, 32% and 29%, or with signs −18%, −32% and −27% (mark 20%). That passes.", "1/ε between undoped oxides or their axes, in r²SCAN+rVV10, PBEsol and the LDA: 20 changes are off by 23%, 24% and 26% of their mean size (mark 50%); the sign is right in 20, 20 and 20 of 20 (mark 80%). That passes. Scored again afterwards, with each polar cell's own permittivity: 20 changes are off by 24%, 26% and 26% of their mean size; the sign is right in 20, 19 and 20 of 20.", "1/ε with doping or alloying, in rutile, perovskites and MgO, where Al in rutile has only a sign, in r²SCAN+rVV10, PBEsol and the LDA: 7 changes are off by 132%, 122% and 136% of their mean size (mark 50%); the sign is right in 8, 5 and 7 of 10 (mark 80%). That misses. Scored again afterwards, with each polar cell's own permittivity: 7 changes are off by 62%, 72% and 63% of their mean size; the sign is right in 8, 6 and 7 of 10.", "The permittivity in a field has no check against measurements for such oxides.", "Undoped oxides' soft modes at room temperature, in r²SCAN+rVV10, PBEsol and the LDA: 11 values are off by a mean 17%, 27% and 15%, or with signs −14%, −27% and −9% (mark 15%). That misses.", "Undoped oxides' lattice constants at room temperature, in r²SCAN+rVV10, PBEsol and the LDA: 12 values are off by a mean 0.2%, 0.3% and 1.2%, or with signs −0.2%, −0.3% and −1.2% (mark 0.5%). That passes.", "Undoped oxides' optical permittivity, which for the first method is PBEsol's on its structure, in r²SCAN+rVV10, PBEsol and the LDA: 7 values are off by a mean 15%, 16% and 15%, or with signs 15%, 16% and 15% (mark 10%). That misses.", "Undoped oxides' gaps, mostly optical ones, in HSE06, the dielectric-dependent hybrid, r²SCAN+rVV10, PBEsol and the LDA: 18 values are off by a mean 8%, 6%, 29%, 42% and 40%, or with signs −2.6%, 3.0%, −29%, −42% and −40% (mark 10%); 11 changes are off by 38%, 20%, 38%, 48% and 43% of their mean size (mark 50%); the sign is right in 10, 11, 10, 9 and 10 of 11 (mark 80%). That passes.", "A finer k-mesh moved a soft mode's force constant by up to 0.1 eV/Å² in rutile, anatase and SrTiO₃, which is about 3% of a permittivity of 100, and 30% of one of 1,000. Equivalent axes can differ by as much. Four cases were repeated whole on finer meshes, which moved their gaps by under 1%.", "In the first 63 repeats in Quantum ESPRESSO, with other potentials, PBEsol's 1/ε differed by a median 3%. Soft crystals differed more: KTaO₃'s permittivity was about 330 here and 2,500 there, and BaO's 109 and 75.", "A doped cell is one arrangement, and not an average over them. So the arrangement, and the cell's shape, can decide the sign of a change, and of a trend with the share.", "The learned potential slightly favours polar forms. Of the first 135 cells that were searched again from another seed, two ended lower, by 1 and 4 meV per formula unit. "], "doubts": ["Some of these results are doubtful; see the notes after them."], "static_permittivity_along_a_b_c": {"r²SCAN+rVV10": [29.5, 49.8, 49.8], "PBEsol": [43.0, 39.2, 39.2], "LDA": [35.2, 54.6, 54.6]}, "mean_static_permittivity": {"r²SCAN+rVV10": 43.0, "PBEsol": 40.5, "LDA": 48.1}, "principal_static_permittivities": {"r²SCAN+rVV10": [24.6, 29.5, 75.0], "PBEsol": [23.3, 43.0, 55.1], "LDA": [26.5, 35.2, 82.7]}, "optical_permittivity_along_a_b_c": {"PBEsol on the r²SCAN+rVV10 structure": [4.04, 4.04, 4.04], "PBEsol": [4.05, 4.04, 4.04], "LDA": [4.05, 4.05, 4.05]}, "along a (the most polarisable axis in PBEsol)": {"static_permittivity's_numerical_range": {"r²SCAN+rVV10": [27.6, 31.9], "PBEsol": [38.1, 50.1], "LDA": [32.2, 39.0]}, "permittivity_between_fields_of_±1_MV_per_cm": {"r²SCAN+rVV10": 31.1, "PBEsol": 40.2, "LDA": 33.5}, "polarisation_gained_in_each_field_uC_per_cm2": {"r²SCAN+rVV10": [2.67, 2.67], "PBEsol": [3.47, 3.47], "LDA": [2.87, 2.87]}, "energy_stored_in_each_field_J_per_cm3": {"r²SCAN+rVV10": [1.28, 1.28], "PBEsol": [1.64, 1.64], "LDA": [1.4, 1.4]}}, "soft_mode_along_a_b_c_per_cm": {"r²SCAN+rVV10": [73, 33, 33], "PBEsol": [53, 39, 39], "LDA": [65, 32, 32]}, "its_share_of_the_ions'_permittivity": {"r²SCAN+rVV10": [0.59, 0.66, 0.66], "PBEsol": [0.19, 0.56, 0.56], "LDA": [0.65, 0.67, 0.67]}, "the_cell's_lowest_and_highest_optical_vibration_per_cm": {"PBEsol": [39, 488]}, "gap_eV": {"r²SCAN+rVV10": 4.23, "PBEsol": 3.51, "LDA": 3.74, "HSE06": 5.27, "dielectric-dependent hybrid": 5.97}, "dielectric-dependent_hybrid's_share_of_exact_exchange": 0.247, "space_group": {"r²SCAN+rVV10": "Fmm2, barely polar", "PBEsol": "Fmm2, with a polar distortion", "LDA": "Fmmm"}, "a_b_c_A": {"r²SCAN+rVV10": [4.715, 4.716, 4.716], "PBEsol": [4.702, 4.71, 4.71], "LDA": [4.649, 4.648, 4.648]}, "angles_deg": {"r²SCAN+rVV10": [90.1, 90.0, 90.0], "PBEsol": [90.1, 90.0, 90.0], "LDA": [90.1, 90.0, 90.0]}, "volume_per_formula_unit_A3": {"r²SCAN+rVV10": 26.21, "PBEsol": 26.08, "LDA": 25.1}, "mean_polar_shift_of_Ca_along_a_b_c_A": {"r²SCAN+rVV10": [0.0, -0.001, 0.001], "PBEsol": [0.0, -0.009, 0.009], "LDA": [0.0, 0.0, 0.0]}, "polarisation_of_the_ions'_shifts_by_formal_charges_uC_per_cm2": {"r²SCAN+rVV10": 0.3, "PBEsol": 3.3, "LDA": 0.0}, "what_explains_them_in_r²SCAN+rVV10": {"by_element": {"Zn": {"mean_bond_A": 2.281, "shortest_bond_A": 2.216, "coordination": 5.9, "largest_shift_A": 0.07, "mean_PBEsol_born_charge_along_a_b_c_e": [2.35, 2.33, 2.33]}, "Ca": {"mean_bond_A": 2.366, "shortest_bond_A": 2.325, "coordination": 6.0, "largest_shift_A": 0.05, "mean_PBEsol_born_charge_along_a_b_c_e": [2.38, 2.38, 2.38]}, "O": {"largest_shift_A": 0.13, "mean_PBEsol_born_charge_along_a_b_c_e": [-2.37, -2.37, -2.37]}}, "framework's_bonds": {"ideal": 96, "lost": 0, "new": 0}, "valence_edge": {"over_the_mean_potential_at_the_oxygen_cores_eV": 121.21, "elements'_shares": {"O": 0.98}}, "conduction_edge": {"over_the_mean_potential_at_the_oxygen_cores_eV": 125.44, "elements'_shares": {"Ca": 0.38, "Zn": 0.33, "O": 0.29}}}, "changes": {"from": "rock-salt CaO, stress-free", "1000 over the mean static permittivity": {"r²SCAN+rVV10": -47.3, "PBEsol": -38.9, "LDA": -46.3, "methods_agree_on_the_sign": "yes"}, "the permittivity between fields of ±1 MV/cm along the most polarisable axis": {"r²SCAN+rVV10": 16.9, "PBEsol": 24.5, "LDA": 18.6, "methods_agree_on_the_sign": "yes"}, "the gap, in eV": {"r²SCAN+rVV10": 0.07, "PBEsol": -0.03, "LDA": 0.3, "HSE06": -0.07, "dielectric-dependent hybrid": -0.2, "methods_agree_on_the_sign": "no"}}, "r²SCAN+rVV10_structure": {"cell_A": [[4.715, 4.714, 4.714], [4.715, 4.718, -4.718], [-4.715, 4.718, -4.718]], "fractional_positions": {"Zn": "0.2500 0.0034 0.7534; 0.2500 0.2449 0.9949", "Ca": "0.0038 0.2483 0.2517; 0.0047 0.0013 0.9986; 0.0038 0.7479 0.7521; 0.0047 0.4939 0.5060; 0.4953 0.2486 0.7513; 0.2500 0.4974 0.2474; 0.2500 0.7525 0.5025; 0.4962 0.0021 0.4979; 0.7447 0.0027 0.2473; 0.7555 0.2475 0.5029; 0.7553 0.4973 0.7527; 0.4953 0.7560 0.2439; 0.4962 0.5017 0.9983; 0.7445 0.7529 0.9975", "O": "0.0058 0.0003 0.5061; 0.0197 0.2403 0.7600; 0.0047 0.4950 0.9997; 0.4803 0.0100 0.9903; 0.2500 0.0073 0.2429; 0.5002 0.5000 0.5002; 0.9998 0.7502 0.2500; 0.2500 0.4929 0.7573; 0.2500 0.2428 0.5068; 0.4953 0.2497 0.2450; 0.7500 0.0004 0.7504; 0.4942 0.7561 0.7503; 0.2500 0.7568 0.9928; 0.7500 0.5004 0.2504; 0.7500 0.2497 0.9997; 0.7500 0.7497 0.4997"}}, "notes_on_the_results": {"doubts": ["The cell has a polar distortion in r²SCAN+rVV10 and PBEsol but not in the LDA, so their static permittivities lie on opposite sides of a polar instability.", "In PBEsol the cell is polar, so its permittivity may be a frozen ferroelectric's, and far from that at room temperature."]}, "run_times": ["a search with the learned potential PET-MAD, 4 runs (8 to 32 atoms): 34 to 92 s each on 16 vCPUs (AMD EPYC, Intel Xeon).", "PBEsol relaxation in VASP, 5 runs (32 atoms): 124 to 651 s each on 32 vCPUs (AMD EPYC, Intel Xeon).", "PBEsol forces on displaced atoms in VASP, 5 runs (32 atoms): 812 to 1,224 s each on 32 vCPUs (AMD EPYC, Intel Xeon).", "r²SCAN+rVV10 relaxation in VASP, 4 runs (32 atoms): 438 to 1,893 s each on 32 vCPUs (AMD EPYC, Intel Xeon).", "PBEsol permittivity and Born charges by perturbation theory in VASP, 2 runs (32 atoms): 1,126 to 2,247 s each on 32 vCPUs (AMD EPYC, Intel Xeon).", "r²SCAN+rVV10 forces on displaced atoms in VASP, 7 runs (32 atoms): 517 to 873 s each on 32 vCPUs (AMD EPYC, Intel Xeon).", "r²SCAN+rVV10 forces on a crystal that slides across the grid in VASP, 2 runs (32 atoms): 426 to 1,336 s each on 16 vCPUs (Intel Xeon).", "LDA relaxation in VASP, 3 runs (32 atoms): 85 to 452 s each on 32 vCPUs (AMD EPYC, Intel Xeon).", "LDA forces on displaced atoms in VASP (32 atoms): 1,428 s on 32 vCPUs (AMD EPYC).", "r²SCAN+rVV10 relaxation under constant forces in VASP, 2 runs (32 atoms): 1,302 to 2,290 s each on 32 vCPUs (Intel Xeon).", "r²SCAN+rVV10 levels on a fine mesh in VASP (32 atoms): 527 s on 32 vCPUs (AMD EPYC).", "PBEsol relaxation under constant forces in VASP (32 atoms): 416 s on 32 vCPUs (Intel Xeon).", "PBEsol levels on a fine mesh in VASP, 3 runs (32 atoms): 212 to 336 s each on 32 vCPUs (AMD EPYC, Intel Xeon).", "LDA permittivity and Born charges by perturbation theory in VASP (32 atoms): 1,109 s on 32 vCPUs (AMD EPYC).", "LDA relaxation under constant forces in VASP (32 atoms): 302 s on 32 vCPUs (Intel Xeon).", "LDA levels on a fine mesh in VASP (32 atoms): 252 s on 32 vCPUs (AMD EPYC).", "HSE06 single point in VASP, 4 runs (8 to 32 atoms): 93 to 1,770 s each on 32 vCPUs (AMD EPYC, Intel Xeon).", "dielectric-dependent hybrid single point in VASP (32 atoms): 1,600 s on 32 vCPUs (AMD EPYC).", "PBEsol relaxation in VASP, 4 runs (8 to 16 atoms): 9 to 160 s each on 16 vCPUs (AMD EPYC).", "PBEsol forces on displaced atoms in VASP (16 atoms): 248 s on 16 vCPUs (AMD EPYC).", "r²SCAN+rVV10 relaxation in VASP, 2 runs (8 to 16 atoms): 81 to 951 s each on 16 vCPUs (AMD EPYC, Intel Xeon).", "PBEsol permittivity and Born charges by perturbation theory in VASP (16 atoms): 528 s on 16 vCPUs (AMD EPYC).", "r²SCAN+rVV10 forces on displaced atoms in VASP (16 atoms): 694 s on 16 vCPUs (AMD EPYC).", "LDA relaxation in VASP, 2 runs (8 to 16 atoms): 22 to 184 s each on 16 vCPUs (AMD EPYC).", "LDA forces on displaced atoms in VASP (16 atoms): 131 s on 16 vCPUs (AMD EPYC).", "PBEsol levels on a fine mesh in VASP, 2 runs (8 to 16 atoms): 85 to 185 s each on 16 vCPUs (AMD EPYC)."]}